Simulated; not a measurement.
{"step": "Rh(EtCp)(cod)* → Rh(EtCp)* + cod*", "covered_by": "NH*, 14 in the cell, or 7.9 a nm²", "abbreviations": {"EtCp": "ethylcyclopentadienyl, C7H9", "cod": "1,5-cyclooctadiene, C8H12"}, "face": "Rh(211)", "about": "Part of a network of reactions for the thermal atomic layer deposition of Rh on itself. The slab was cut from the crystal at rev-vdW-DF2's lattice (a = 3.811 Å), and is 8.4 Å thick, with its lowest 50% of atoms held. It has (111) terraces three atoms wide, between (100) steps. In rev-vdW-DF2's tests of this slab with Cl, CO and an adatom, a finer k-mesh than the energies' moved an energy of adsorption by up to 0.02 eV (1.3%), a wider cell (where the site was the same) by 0.006 eV (0.4%), and more held layers by 0.03 eV (1.7%), where the percentages are of those energies' mean size. The clean slab has no moment in rev-vdW-DF2, but r²SCAN+rVV10 has a magnetic state that is 2 meV an atom lower, which isn't used.", "method": "Plane-wave PAW DFT in our DFT code. rev-vdW-DF2 made the structures and vibrations, from starts that learned potentials proposed, and r²SCAN+rVV10, optB88-vdW and RPBE are single points on those structures. optB88-vdW is close kin to rev-vdW-DF2, so their agreement shows little. RPBE has no dispersion, so it binds large fragments too weakly, to the slab and to each other. A star marks what is adsorbed. Energies are electronic, with no zero-point energy unless they say so. PET-MAD ran with D3 dispersion. The slab is Rh120, with its lowest 60 atoms held, in a cell of 1.78 nm² by 30 Å, with a dipole correction. Its k-mesh is 2×2 shifted for structures and 2×2 shifted for energies, which are extrapolated from a Gaussian smearing of 0.2 eV. Each energy had a search for lower electronic states. rev-vdW-DF2's also tested for a magnet, and the other methods have spin only where it found one. In a bond or a structure the slab's atoms are marked (s) and the layer's (l), and z is from the slab's highest atom under the layer alone. Atoms count as bonded within 1.22 times the sum of their covalent radii plus 0.1 Å, and hollows of different stacking aren't told apart. Wavenumbers are with the slab held still, so by the reduced mass the stretch of a bond to one of its atoms is too low, by up to about half where that atom is much the lighter. The layer is held still too, so the stretch of a heavy atom's bond to one of its light atoms can be several times too low. The layer's copies are spectators, and whatever the equation names is added to them. Every structure has that same count, which stay whole on the slab but are arranged anew, and its energy is taken against the layer alone, as its own search arranged it, which needn't be the lowest way. What is added can squeeze the spectators into the rest of a small cell, which can cost more than on a wide face at this coverage. Only a metal atom that is added, bare or in a complex, may bond to spectators, and not if one of its ligands is their like. Any other bond to one counts as another species, and so as another step. Whether such a layer would form, or last at a process's temperature, isn't tested here. Each reactant and product is at its lowest found, in a cell of its own with the whole layer. But Rh(EtCp)(cod)* was sought by landing the free molecule, so a lower form may lie behind a barrier. A path may pass through such a form, and the values still count from the given one.", "the_layer_alone_in_rev-vdW-DF2": {"copies_by_their_bonds": {"N to 3 Rh": 10, "N to 4 Rh": 4}}, "search": "The learned potential PET-MAD began 64 scans, tried tops in 272 further arrangements of the spectators, and refined the lowest. A further search put DFT's top on the clean face among the spectators. DFT tried only the lowest few paths, and a lower one may exist. Moves between sites, of the spectators too, are taken to be faster than the step.", "known_errors": ["Against 15 barriers of small molecules on Ru, Rh, Ir and NiAl, derived from measurements (three are those of functionals that match molecular beams, one of them RPBE), the mean absolute error was 0.41 eV (46% of the mean size) in rev-vdW-DF2, 0.50 (55%) in r²SCAN+rVV10, 0.35 (39%) in optB88-vdW and 0.16 (18%) in RPBE. On average rev-vdW-DF2 put the 7 from the gas 0.56 eV (77%) too low, the 5 splittings on the surface 0.29 eV (31%) too low and the 3 recombinations 0.28 eV (22%) too high. In rev-vdW-DF2, 29 differences between them of over 0.2 eV (0.87 on average) were 58% off, and 86% had the right sign. So rev-vdW-DF2 missed our pass mark (0.2 eV and 25%, with differences under 50% off and 85% right in sign). RPBE met it. Trends between faces are barely tested. No measured case had a halogen, a precursor or a large ligand, or was on Mo or a silicide.", "In all 26 whole reactions that were checked against tabulated enthalpies (of metal halides, carbonyls and RuO₄), all four methods put the way from the gaseous precursor to the film too far uphill, by a mean 1.6 to 1.9 eV a molecule (47% to 57% of the mean size). Their spread doesn't show this error, and how it's shared among the steps is unknown.", "That check is of clean faces. Among spectators only two values were checked, water's binding among O on Ru and CO's barrier to burning among O on Rh (with 0.44 of a layer, against the measured 0.5), and the mean absolute error was 0.18 eV (20% of the mean size) in rev-vdW-DF2, 0.33 (37%) in r²SCAN+rVV10, 0.18 (21%) in optB88-vdW and 0.27 (30%) in RPBE. These are too few for a pass.", "A lower arrangement may exist. A fragment that is no step's reactant has seldom had such a start.", "Of 161 random states and tops on covered faces, a search twice as long from another seed found one lower by over 0.1 eV for 29 (18%), by 1.12 eV at most, and only a higher one for 25. It found one for 1 of the 2 that had none.", "In 14 random cases with no spin in the narrower cells, VASP's r²SCAN+rVV10 gave the saddles' heights over their two ends within 0.008 eV of this program's on average (1.0% of their mean size), and 0.04 eV at worst."], "outcome": "The top is a saddle that was converged on DFT's forces, with a negative curvature along its mode. DFT relaxations from its two sides gave the structures before and after it. Those could stop at 0.05 eV/Å, so either may be a shelf and no true minimum. It's the highest point of a path of several stages, not all of which DFT followed. The reactants are still whole on both sides of this saddle, so it only changes how they're bound. ", "top_above_the_reactants_eV": {"covered": {"rev-vdW-DF2": 1.83, "r²SCAN+rVV10": 1.84, "optB88-vdW": 1.72}, "clean": {"rev-vdW-DF2": 0.43, "r²SCAN+rVV10": 0.47, "optB88-vdW": 0.45, "RPBE": 0.39}}, "top_above_the_free_molecule_eV": {"covered": {"rev-vdW-DF2": 0.86, "r²SCAN+rVV10": 0.58, "optB88-vdW": 0.56, "RPBE": 3.07, "range": "2.51 eV, 198% of their mean size (0.30 eV without RPBE)", "signs": "agree"}, "clean": {"rev-vdW-DF2": -2.82, "r²SCAN+rVV10": -3.42, "optB88-vdW": -2.72, "RPBE": 0.7}}, "rise_of_the_top_from_the_clean_face_eV": {"rev-vdW-DF2": 3.68, "r²SCAN+rVV10": 4.01, "optB88-vdW": 3.28, "RPBE": 2.37, "range": "1.64 eV, 49% of their mean size (0.73 eV without RPBE)", "signs": "agree"}, "rates": {"about": "By transition-state theory, at kT/h over the highest in free energy of the top and the two sides, with no tunnelling, diffusion or count of equivalent paths. Where two fragments meet, a constant is per site, and is to be multiplied by both coverages. The adsorbate's atoms vibrate harmonically on a rigid slab, with imaginary modes and those under 50 cm⁻¹ raised to that, which understates the entropy of what is loosely bound. They leave out the layer's own vibrations and the entropy of its arrangements. The products apart have no energy here, so no rise to them is counted.", "°C": [200, 300, 400], "forward": {"rev-vdW-DF2_zero_point_change_to_the_top_eV": -0.04, "rev-vdW-DF2_prefactor_over_the_top_at_300_°C_per_s": "1.6e+13", "log10_rate_constant_per_s": {"rev-vdW-DF2": [-5.9, -2.5, -0.1], "r²SCAN+rVV10": [-6.0, -2.6, -0.2], "optB88-vdW": [-4.8, -1.6, 0.7], "RPBE": [-12.7, -8.1, -4.9], "range": [7.9, 6.5, 5.6], "range_without_RPBE": [1.2, 1.0, 0.9]}}, "from_the_gas": {"about": "Of an ideal gas that is trapped at every collision, and then either leaves or takes this step, on 15 sites a nm². It assumes a free way to where the path begins, which may be a ready hole in the layer, so the real chance may be orders of magnitude lower.", "collisions_per_site_and_s_at_10_Pa": [4600.0, 4200.0, 3900.0], "log10_chance_per_collision_if_the_way_in_is_free": {"rev-vdW-DF2": [-14.5, -12.7, -11.4], "r²SCAN+rVV10": [-11.5, -10.3, -9.3], "optB88-vdW": [-11.3, -10.1, -9.2], "RPBE": [-38.0, -32.1, -27.9], "range": [26.7, 22.0, 18.7], "range_without_RPBE": [3.2, 2.6, 2.2]}}}, "in_rev-vdW-DF2": {"apart": {"Rh(EtCp)(cod)*": "no bond to the slab"}, "along_the_path": {"before": {"eV_against_the_top_on_the_structures_mesh": -1.76, "parting_Rh1–C18_Å": 2.12, "bonded": "it lies clear of the slab"}, "top": {"eV_against_the_top_on_the_structures_mesh": 0.0, "parting_Rh1–C18_Å": 2.15, "bonded": "Rh to 1 Rh"}, "after": {"eV_against_the_top_on_the_structures_mesh": -0.58, "parting_Rh1–C18_Å": 2.2, "bonded": "Rh to 2 Rh"}}, "at_the_top": {"bonds_to_the_slab_Å": {"Rh1–Rh(s)": [2.97]}, "own_bonds_Å": {"C2–C6": 1.53, "Rh1–C9": 2.39, "C6–C9": 1.5, "Rh1–C10": 2.42, "C9–C10": 1.42, "Rh1–C12": 2.32, "C10–C12": 1.43, "Rh1–C14": 2.31, "C12–C14": 1.43, "Rh1–C16": 2.3, "C9–C16": 1.45, "C14–C16": 1.42, "Rh1–C18": 2.15, "Rh1–C20": 2.23, "C18–C20": 1.41, "C20–C22": 1.52, "C22–C25": 1.56, "C25–C28": 1.5, "C28–C30": 1.35, "C30–C32": 1.5, "C18–C35": 1.51, "C32–C35": 1.55}, "bader_charge_e": 0.07, "bader_charges_e": {"Rh1": 0.36, "C2": 0.04, "C6": 0.06, "C9": -0.07, "C10": -0.09, "C12": -0.12, "C14": -0.09, "C16": -0.09, "C18": -0.08, "C20": -0.11, "C22": 0.02, "C25": 0.02, "C28": -0.06, "C30": -0.05, "C32": 0.05, "C35": 0.06}, "work_function_eV": {"the_layer_alone": 3.48, "with_it": 3.05}, "moment_of_the_cell_μB": 0.95, "wavenumbers_cm-1": "151i 35 43 48 58 62 68 86 103 124 128 144 153 189 196 208 228 244 250 258 291 312 322 374 419 460 473 510 523 530 603 632 680 729 755 757 770 776 797 809 820 831 832 854 860 883 888 925 960 972 977 983 1004 1027 1044 1050 1055 1059 1081 1083 1152 1172 1181 1211 1216 1220 1223 1232 1253 1287 1294 1294 1320 1332 1334 1351 1357 1365 1373 1399 1423 1426 1438 1447 1448 1455 1462 1464 1477 1589 2874 2877 2880 2900 2925 2930 2946 2946 2947 2955 2984 2985 3000 3012 3017 3035 3073 3105 3121 3136 3146", "to_the_nearest_spectators_Å": ["H24–H(l) 2.02", "H13–H(l) 2.04", "H13–H(l) 2.12"], "structure_Å": "Rh1 0.00 0.00 2.70; C2 -1.34 -3.04 5.67; H3 -0.48 -2.52 6.09; H4 -1.25 -4.10 5.93; H5 -2.25 -2.65 6.15; C6 -1.41 -2.87 4.15; H7 -0.49 -3.29 3.70; H8 -2.24 -3.48 3.74; C9 -1.62 -1.45 3.69; C10 -2.15 -1.07 2.44; H11 -2.40 -1.74 1.61; C12 -2.28 0.35 2.41; H13 -2.69 0.93 1.58; C14 -1.91 0.86 3.69; H15 -1.95 1.89 4.01; C16 -1.46 -0.24 4.47; H17 -1.13 -0.19 5.50; C18 1.49 -0.99 3.90; H19 1.15 -2.03 3.95; C20 2.14 -0.62 2.71; H21 2.26 -1.42 1.97; C22 3.25 0.43 2.66; H23 3.89 0.26 3.54; H24 3.89 0.19 1.79; C25 2.85 1.93 2.59; H26 3.62 2.52 3.12; H27 2.89 2.29 1.55; C28 1.50 2.27 3.17; H29 0.86 2.93 2.57; C30 1.12 1.92 4.42; H31 0.17 2.28 4.81; C32 1.99 1.13 5.35; H33 3.05 1.37 5.15; H34 1.80 1.45 6.39; C35 1.78 -0.40 5.27; H36 2.68 -0.91 5.68; H37 0.96 -0.69 5.95; Rh(s) 0.65 -0.96 -0.04; H(l) 5.38 1.54 1.68; H(l) -1.63 2.67 1.65; H(l) -3.91 -0.56 0.69"}}, "notes": ["Rh(EtCp)(cod)* is bound differently on the clean face (Rh to 5 Rh; C to 1 Rh (×5)), so the two faces' values are of unlike states.", "On the clean face, the reactants are still whole on both sides of the saddle, so it only changes how they're bound.", "The top's structure and vibrations were found without spin. Its single point has spin, which lowers it by 0.04 eV in rev-vdW-DF2.", "The two faces' tops are bound in unlike ways, so their difference includes a change of path.", "In RPBE the reactant lies above the free molecule at this structure, so barriers and rates from that state mean little there."], "doubts": ["Some of these results are doubtful; see the notes after them."], "notes_on_the_results": {"doubts": ["Rh(EtCp)(cod)* on the clean face has a ring that lies on the slab, and holds its Rh by only one carbon, so it's well on the way to splitting.", "In rev-vdW-DF2 1 of 5 starts of Rh(EtCp)(cod)* on the clean face didn't stay as they were. The lowest of those became Rh(cod)* + (EtCp)*, 1.08 eV below the given state, which may be short-lived.", "The top has a moment, but r²SCAN+rVV10 would make the whole slab a magnet. So that method ran without spin, and its energy includes rev-vdW-DF2's change with spin, of -0.08 eV."]}, "run_times": ["a search for a fragment's layers with the learned potential PET-MAD (200 atoms): 6,459 s on 16 vCPUs (Intel Xeon).", "anneals by molecular dynamics, and relaxations with a learned potential, and not DFT (148 atoms): 104 s on one shared H100.", "relaxations with a learned potential, and not DFT (148 atoms): 1 s on one shared H100.", "rev-vdW-DF2 relaxation of a slab in our DFT code, 4 runs (148 atoms): 178 to 219 s each on 16 vCPUs (AMD EPYC).", "rev-vdW-DF2 single point on a slab in our DFT code, with a search for lower electronic states, 5 runs (148 to 185 atoms): 140 to 2,606 s each on 16 vCPUs (AMD EPYC, Intel Xeon).", "a search for a fragment's poses with the learned potential PET-MAD (157 atoms): 3,440 s on 16 vCPUs (AMD EPYC).", "a search for a step's saddles with the learned potential PET-MAD, 3 runs (157 to 185 atoms): 2,402 to 15,820 s each on 16 vCPUs (AMD EPYC, Intel Xeon).", "a search for a fragment's poses among spectators with the learned potential PET-MAD (185 atoms): 3,024 s on 16 vCPUs (Intel Xeon).", "rev-vdW-DF2 search for a saddle and its ends in our DFT code, with the learned potential PET-MAD choosing the steps (185 atoms): 33,687 s on 16 vCPUs (Intel Xeon).", "r²SCAN+rVV10 single point on a slab in our DFT code, with a search for lower electronic states, 2 runs (148 to 185 atoms): 606 to 1,460 s each on 16 vCPUs (Intel Xeon).", "optB88-vdW single point on a slab in our DFT code, with a search for lower electronic states, 2 runs (148 to 185 atoms): 209 to 601 s each on 16 vCPUs (AMD EPYC, Intel Xeon).", "RPBE single point on a slab in our DFT code, with a search for lower electronic states, 2 runs (148 to 185 atoms): 284 to 631 s each on 16 vCPUs (Intel Xeon).", "rev-vdW-DF2 force constants of an adsorbate by finite differences in our DFT code, 7 runs (185 atoms): 2,215 to 4,857 s each on 16 vCPUs (AMD EPYC, Intel Xeon)."]}